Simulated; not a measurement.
{"formula": "CoO2", "space_group": "C2/m", "property": "magnetic ground state among collinear orders", "method": {"name": "r²SCAN+U+rVV10 (U = 2.3 eV on Co)", "program": "dft", "known_error": "On oxides and halides with a U in our tests, it told rightly whether a magnet has a net moment or is an antiferromagnet in 158 of 184, missed measured ordered moments by 0.3 μB on average, and gave an order to 10 of 11 that really have none. Its competing phases and elements may have used any of our builds. Put on one zero, their energies agreed within 0.13 meV per atom in nine of ten, but about one magnetic run in fifty ended in another state."}, "notes": ["The moments are spins alone, and a site's is that within a sphere whose radius is about 0.4 of its atom's shortest bond.", "A label such as Co1 counts that element's sites, in the structure's order.", "In our tests on oxides, the gap in r²SCAN with a U missed measured ones by 0.5 eV on average, and was about as often too wide as too narrow.", "With a U, an order of the d orbitals can distort a crystal far more than it really does."], "caution": "Some of these results are doubtful; see the notes after them.", "structure": {"cell": {"a": 4.896, "b": 2.781, "c": 8.855, "beta": 101.05}, "sites": [["Co", "2a", 0, 0, 0], ["Co", "2d", 0, 0.5, 0.5], ["O", "4i", 0.1302, 0, 0.3929], ["O", "4i", 0.2955, 0, 0.8929]], "relaxed_in": "r²SCAN+U+rVV10 (U = 2.3 eV on Co)", "starting_structure": "a calculated one from the Materials Project"}, "values": {"magnetic_order": "antiferromagnetic", "kind_of_order_is_decided_in_this_method": true, "net_moment_μB_per_formula_unit": 0.0, "site_moments_μB": {"Co1": [1.04, -1.04], "Co2": [1.04, -1.04]}, "list_of_orders": [{"order": "the ground state's order (spins opposed in half of the Co–Co pairs at 2.80 Å, all at 2.82 Å, all at 4.84 Å, half at 4.87 Å and half at 5.04 Å)", "energy_meV_per_magnetic_atom": -17.6}, {"order": "spins opposed in half of the Co–Co pairs at 2.80 Å, all at 2.82 Å, none at 4.84 Å, half at 4.87 Å and all at 5.04 Å", "energy_meV_per_magnetic_atom": -16.1}, {"order": "spins opposed in half of the Co–Co pairs at 2.80 Å, all at 2.82 Å, none at 4.84 Å, half at 4.87 Å and half at 5.04 Å", "energy_meV_per_magnetic_atom": -16.0}, {"order": "spins opposed in half of the Co–Co pairs at 2.80 Å, all at 2.82 Å, none at 4.84 Å, half at 4.87 Å and none at 5.04 Å", "energy_meV_per_magnetic_atom": -15.8}, {"order": "spins opposed in all of the Co–Co pairs at 2.80 Å, none at 2.82 Å, none at 4.84 Å, all at 4.87 Å and none at 5.04 Å", "energy_meV_per_magnetic_atom": -13.8}, {"order": "parallel spins", "energy_meV_per_magnetic_atom": 0}]}, "ground_state": {"method": "r²SCAN+U+rVV10", "program": "dft", "energy_above_hull_meV_per_atom": 200}, "notes_on_the_results": {"notes": ["By their coarse meshes of k-points, the list's energies can be several meV off.", "The crystal's structure is within 0.1 Å of space group R-3m.", "The crystal's relaxation began in space group C2/c with 6 atoms in the primitive cell, and didn't keep that symmetry.", "Another structure of this formula, one from our own calculations in space group Pnnm, lies 85 meV per atom below the crystal.", "Another structure of this formula, in space group C2/m, lies 52 meV per atom below the crystal.", "Spins are parallel out to 2.78 Å, and opposed in all of the Co1–Co1 pairs at 2.82 Å and in all of the Co2–Co2 pairs at 2.82 Å.", "This is the lowest state found from 23 collinear starts. The list's distances and energies, per Co, are from rougher runs with fewer k-points, on the structure to which parallel spins first relaxed. With the two compared states relaxed and with the full k-points, this state lies 19.3 meV per Co below parallel spins. The list leaves out further states, from −14.1 up.", "Parallel spins gain 10.4 meV per Co by a distortion that changes the crystal's symmetry, to which an opposed order led, and the comparison allows for that.", "The electrons with a U may settle in several states, and this is the lowest that a search found in this cell. The orbitals with a U have less symmetry than the starting structure, and the atoms were free to follow."]}}